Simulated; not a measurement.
{"material": "amorphous SiO₂/largely crystalline HfO₂ with an oxide layer of 75% Ba and 25% Dy", "family": "dipole layers between amorphous silica and largely crystalline hafnia", "design": {"dopant": "Ba", "codopant": "Dy", "share": 25}, "added_cations_1e14_per_cm2": {"Ba": 5.44, "Dy": 1.81}, "method": "Learned potentials made this structure. NEP89 quenched the two films, and PET-MAD relaxed them, and then, with every mass set to 25 u, melted the middle of the stack at 5000 K, held it at 3200 K for 4.5 ps, cooled it to 1400 K in 9 ps and then to 100 K, and relaxed it. r²SCAN in our DFT code at 500 eV (PAW, Γ point, dipole correction) then relaxed it for up to 12 steps, towards 0.12 eV/Å. Atoms tagged 0 stayed where the potentials put them, and those tagged 2 moved as one body. The undoped stacks' and crystalline oxides' values were calculated beforehand in our DFT code, with the same PAW files. A threshold shift is the vacuum step of a blank, which is the same stack with a layer of HfO₂, less this stack's. The learned potential is poor for open 4f shells, so it melted Y in place of Dy, and only the DFT relaxation tells the two apart. There Dy is trivalent, with its 4f electrons held in the core, so their levels are left out of the gap.", "check_against_measurements": "This method missed its check: for six elements, differences between mean shifts were 0.32 V off, where 0.25 was allowed and predicting no change gives 0.44. That supports a large change's direction, and not its size. The other quantities are unchecked. No measured shift was compared for Ba. Measured with Dy alone, in other stacks: about −0.25 V from a 1 nm cap, of which an unknown share reached the interface (Van Elshocht et al., Journal of Vacuum Science and Technology B 27, 209, 2009).", "limits": "There is no silicon channel, gate metal or fixed charge, and the layer was put at the interface by hand. The potentials have no explicit long-range electrostatics. PET-MAD's energies favour large dipoles more than r²SCAN's do, so it probably exaggerates differences between layers. The slab's free faces can set its gap. The melt's height is fixed by an assumed volume for each oxide, which the added thickness mostly repeats.", "note": "This is one small glass. Its step scatters from glass to glass by 0.6 to 1.2 V, depending on the layer, so only the mean of many is a prediction. A state's shares are as our DFT code divides it among the atoms, and another division would give other shares.", "caution": "Some of these results are doubtful; see the notes after them.", "zero_of_the_shifts": "The blank only adds HfO₂ to HfO₂, which should shift nothing, yet its vacuum step lies 0.26 ± 0.05 V from that of the stack with no layer, for an unknown cause. So the zero of these shifts is unsure by about that much, and those from the blank were mostly more negative than the measured ones.", "threshold_shift_of_all_cells_V": {"mean": -1.202, "standard_error": 0.08, "cells": 128, "mean_from_the_stack_with_no_layer": -0.937}, "r2SCAN": {"vacuum_step_hafnia_less_silica_eV": 0.407, "slab_gap_eV": 3.638, "highest_filled_state_shares": {"O": 0.91, "Si": 0.01, "Hf": 0.0, "Ba": 0.06, "Dy": 0.01}, "lowest_empty_state_shares": {"O": 0.69, "Si": 0.27, "Hf": 0.0, "Ba": 0.03, "Dy": 0.01}, "threshold_shift_V": -1.203, "largest_force_left_eV_per_angstrom": 0.119, "dopants": {"Ba": {"effective_coordination_number": 5.83, "oxygen_bond_angstrom": 2.712, "share_of_its_oxygens_on_Si": 0.62, "share_of_its_oxygens_on_Hf": 0.46}, "Dy": {"effective_coordination_number": 4.45, "oxygen_bond_angstrom": 2.226, "share_of_its_oxygens_on_Si": 0.67, "share_of_its_oxygens_on_Hf": 0.22}}, "Si_O_Si_bridges": 41, "oxygens_on_one_Si": 14, "O_O_bonds": 0}, "structure_from_the_learned_potentials": {"cell_angstrom": [10.5, 10.5, 29.0], "elements": "O Si O O Si O O O Si O O O Si Si O O Si O O Si Si Si O O O O O O O Si Si O O Si O Si Si O Si O O O O O O O Si O O Si O Si O Si O Si O O O Si O O O Si O O Si Si O O O O O O Hf O O Hf O Hf O Hf O O Hf O O O O O O Hf O O Hf Hf O O Hf O Hf O O O O O O Hf Hf Hf O Hf O Hf Hf O Hf O O O O Hf O O O Hf Hf O O Hf O O O Hf O O Hf O O O Hf O O O O Ba Ba O Ba O Ba Dy O O Dy Ba O O O Ba O", "tags": "11101001111001111000000001101101110011010000100011111010011010010000101122212222121121212211212111112211211111222112112211221221122212111222122111111111111111111", "positions_angstrom": [[1.705, 9.685, 10.322], [0.552, 7.008, 13.202], [5.927, 6.09, 8.964], [5.727, 4.44, 7.139], [8.897, 2.315, 15.748], [9.86, 3.636, 5.739], [4.069, 10.345, 7.477], [7.347, 7.959, 10.249], [1.961, 0.742, 10.618], [6.913, 3.888, 9.554], [5.678, 7.641, 12.404], [3.89, 1.062, 5.135], [5.192, 7.603, 5.923], [5.914, 1.076, 10.91], [0.986, 3.694, 12.288], [3.151, 5.883, 9.121], [1.513, 6.085, 9.125], [2.062, 2.992, 5.488], [9.553, 6.292, 5.897], [6.739, 4.906, 8.296], [4.602, 10.347, 5.932], [10.162, 10.208, 6.365], [0.714, 2.523, 7.675], [4.682, 3.587, 5.051], [3.867, 2.398, 7.394], [2.094, 6.556, 13.489], [2.129, 0.957, 12.188], [0.279, 1.008, 5.567], [8.903, 2.279, 8.919], [8.434, 8.596, 9.232], [3.622, 2.554, 5.774], [1.077, 7.322, 10.029], [5.426, 5.082, 18.237], [5.881, 8.33, 10.987], [6.201, 0.14, 6.1], [4.479, 6.776, 8.767], [0.554, 8.654, 10.743], [0.55, 1.483, 10.135], [4.22, 1.172, 8.419], [3.085, 1.241, 9.586], [7.399, 4.626, 5.163], [4.439, 8.884, 5.225], [8.222, 4.952, 7.61], [5.248, 6.187, 5.128], [5.566, 1.331, 9.303], [1.017, 6.368, 7.604], [5.783, 4.693, 5.546], [9.318, 7.638, 8.232], [0.485, 8.448, 12.35], [0.087, 4.586, 11.349], [5.946, 9.978, 11.128], [4.956, 10.199, 16.457], [10.115, 7.084, 14.495], [8.778, 4.847, 6.063], [7.442, 1.769, 11.047], [7.301, 9.563, 6.602], [8.658, 9.953, 5.824], [10.233, 5.981, 12.124], [8.936, 0.901, 14.953], [10.303, 7.266, 6.988], [4.995, 1.773, 12.032], [10.142, 0.188, 7.919], [4.367, 7.405, 7.293], [8.09, 2.957, 10.13], [7.586, 9.566, 8.205], [0.325, 8.695, 6.334], [10.347, 1.604, 8.686], [0.586, 2.57, 6.06], [9.115, 3.815, 11.078], [6.732, 8.081, 6.2], [9.595, 9.198, 10.23], [4.662, 7.944, 9.908], [8.731, 9.492, 21.935], [5.232, 6.77, 22.134], [1.732, 8.244, 23.52], [8.963, 7.992, 18.14], [3.473, 1.848, 23.944], [10.478, 0.407, 22.414], [5.225, 4.24, 21.937], [10.478, 5.656, 22.421], [7.262, 2.838, 19.63], [5.234, 8.243, 23.524], [3.453, 5.356, 20.095], [1.496, 5.283, 18.232], [6.979, 0.406, 22.421], [7.048, 8.088, 19.814], [6.977, 1.845, 23.949], [6.976, 5.324, 20.31], [10.482, 9.539, 23.887], [1.729, 6.769, 22.132], [6.861, 0.105, 20.045], [8.722, 4.175, 19.881], [1.728, 1.52, 22.128], [1.93, 2.625, 18.206], [8.726, 2.992, 23.525], [1.74, 9.202, 19.828], [8.824, 5.4, 18.312], [6.553, 10.377, 16.765], [7.017, 1.274, 18.24], [1.662, 7.798, 18.251], [1.726, 2.991, 23.521], [6.985, 9.539, 23.897], [10.465, 8.129, 20.182], [5.202, 2.28, 18.343], [3.481, 7.099, 23.944], [3.468, 0.129, 20.321], [10.379, 2.923, 19.761], [5.346, 3.885, 19.804], [0.177, 1.394, 18.488], [3.387, 6.586, 18.345], [10.478, 1.844, 23.945], [3.479, 5.656, 22.419], [8.73, 6.77, 22.133], [3.425, 1.348, 18.709], [1.787, 4.007, 19.778], [8.728, 1.522, 22.132], [10.478, 6.704, 18.751], [7.096, 6.763, 16.286], [3.484, 9.542, 23.895], [10.483, 7.097, 23.948], [8.881, 0.316, 18.269], [8.733, 9.309, 19.762], [5.237, 9.49, 21.939], [5.229, 1.518, 22.135], [3.446, 6.109, 16.387], [8.732, 8.243, 23.522], [6.978, 5.655, 22.422], [0.011, 5.412, 20.348], [3.436, 8.073, 20.047], [3.478, 0.406, 22.418], [6.969, 4.288, 23.898], [1.735, 9.491, 21.934], [4.573, 9.088, 15.363], [5.226, 2.994, 23.523], [5.154, 7.628, 18.258], [10.496, 0.164, 20.276], [5.195, 9.045, 19.767], [8.72, 4.242, 21.94], [6.983, 7.096, 23.949], [1.726, 4.24, 21.938], [6.968, 6.599, 18.217], [10.471, 4.288, 23.894], [3.474, 4.291, 23.895], [3.519, 2.848, 20.133], [4.486, 10.111, 18.07], [8.619, 8.987, 15.805], [5.128, 3.786, 15.997], [3.14, 3.05, 14.278], [1.233, 4.402, 15.59], [4.251, 1.085, 15.955], [7.742, 5.761, 13.92], [4.144, 7.073, 14.524], [7.58, 2.51, 16.713], [5.18, 5.314, 13.981], [3.695, 1.17, 13.756], [3.626, 4.368, 12.161], [10.198, 2.338, 16.762], [0.816, 4.821, 9.876], [9.085, 3.527, 14.671], [9.956, 1.634, 12.782], [1.718, 0.091, 18.311]]}, "structure_after_r2SCAN": {"cell_angstrom": [10.5, 10.5, 29.0], "elements": "O Si O O Si O O O Si O O O Si Si O O Si O O Si Si Si O O O O O O O Si Si O O Si O Si Si O Si O O O O O O O Si O O Si O Si O Si O Si O O O Si O O O Si O O Si Si O O O O O O Hf O O Hf O Hf O Hf O O Hf O O O O O O Hf O O Hf Hf O O Hf O Hf O O O O O O Hf Hf Hf O Hf O Hf Hf O Hf O O O O Hf O O O Hf Hf O O Hf O O O Hf O O Hf O O O Hf O O O O Ba Ba O Ba O Ba Dy O O Dy Ba O O O Ba O", "tags": "11101001111001111000000001101101110011010000100011111010011010010000101122212222121121212211212111112211211111222112112211221221122212111222122111111111111111111", "positions_angstrom": [[1.678, 9.64, 10.093], [0.623, 6.977, 13.076], [5.925, 6.09, 8.947], [5.727, 4.44, 7.139], [8.646, 2.172, 15.248], [9.86, 3.636, 5.739], [4.069, 10.345, 7.477], [7.382, 7.853, 10.182], [1.945, 0.658, 10.522], [6.886, 3.871, 9.532], [5.818, 7.668, 12.37], [3.89, 1.062, 5.135], [5.192, 7.603, 5.923], [5.977, 1.018, 10.833], [0.921, 3.617, 12.242], [3.159, 5.876, 9.094], [1.521, 6.053, 9.111], [2.062, 2.992, 5.488], [9.553, 6.292, 5.897], [6.739, 4.906, 8.296], [4.602, 10.347, 5.932], [10.162, 10.208, 6.365], [0.714, 2.523, 7.675], [4.682, 3.587, 5.051], [3.867, 2.398, 7.394], [2.171, 6.52, 13.19], [2.052, 0.76, 12.093], [0.279, 1.008, 5.567], [8.897, 2.275, 8.872], [8.439, 8.588, 9.217], [3.622, 2.554, 5.774], [1.05, 7.282, 9.991], [5.322, 4.837, 17.643], [5.954, 8.297, 10.932], [6.201, 0.14, 6.1], [4.479, 6.776, 8.767], [0.556, 8.636, 10.671], [0.564, 1.472, 10.105], [4.22, 1.172, 8.419], [3.093, 1.253, 9.578], [7.399, 4.626, 5.163], [4.439, 8.884, 5.225], [8.222, 4.952, 7.61], [5.248, 6.187, 5.128], [5.594, 1.32, 9.242], [1.017, 6.368, 7.604], [5.783, 4.693, 5.546], [9.318, 7.638, 8.232], [0.524, 8.461, 12.274], [0.089, 4.552, 11.292], [6.106, 9.929, 10.983], [4.703, 10.076, 16.02], [10.175, 6.986, 14.359], [8.778, 4.847, 6.063], [7.462, 1.762, 10.993], [7.301, 9.563, 6.602], [8.658, 9.953, 5.824], [10.26, 5.981, 11.981], [8.325, 0.837, 14.374], [10.303, 7.266, 6.988], [4.976, 1.619, 11.917], [10.142, 0.188, 7.919], [4.367, 7.405, 7.293], [8.087, 2.956, 10.085], [7.586, 9.566, 8.205], [0.325, 8.695, 6.334], [10.347, 1.604, 8.686], [0.586, 2.57, 6.06], [9.105, 3.844, 10.981], [6.732, 8.081, 6.2], [9.581, 9.205, 10.218], [4.679, 7.937, 9.909], [8.533, 9.294, 21.3], [5.034, 6.571, 21.499], [1.535, 8.045, 22.885], [8.719, 7.782, 17.499], [3.276, 1.649, 23.309], [10.281, 0.208, 21.779], [5.027, 4.041, 21.303], [10.281, 5.457, 21.786], [7.046, 2.644, 19.194], [5.036, 8.044, 22.89], [3.27, 5.133, 19.484], [1.321, 5.09, 17.631], [6.782, 0.207, 21.786], [6.857, 7.894, 19.205], [6.78, 1.646, 23.314], [6.802, 5.177, 19.675], [10.284, 9.34, 23.252], [1.532, 6.57, 21.497], [6.696, -0.107, 19.491], [8.515, 4.007, 19.243], [1.531, 1.321, 21.493], [1.702, 2.426, 17.558], [8.528, 2.793, 22.89], [1.555, 9.014, 19.2], [8.616, 5.207, 17.641], [6.279, 10.359, 16.248], [6.869, 1.12, 17.811], [1.486, 7.606, 17.629], [1.528, 2.793, 22.886], [6.787, 9.34, 23.262], [10.265, 7.921, 19.52], [5.054, 2.062, 17.813], [3.284, 6.901, 23.309], [3.254, -0.069, 19.685], [10.134, 2.731, 19.036], [5.135, 3.671, 19.214], [-0.011, 1.159, 17.824], [3.17, 6.378, 17.794], [10.28, 1.646, 23.31], [3.282, 5.458, 21.784], [8.533, 6.571, 21.498], [3.225, 1.151, 18.019], [1.566, 3.784, 19.155], [8.531, 1.324, 21.497], [10.276, 6.517, 18.08], [6.679, 6.678, 15.65], [3.286, 9.343, 23.261], [10.285, 6.898, 23.313], [8.682, 0.077, 17.646], [8.552, 9.088, 19.146], [5.039, 9.291, 21.304], [5.032, 1.32, 21.5], [3.386, 5.855, 15.865], [8.535, 8.044, 22.887], [6.781, 5.456, 21.787], [-0.211, 5.224, 19.692], [3.215, 7.84, 19.484], [3.281, 0.207, 21.783], [6.772, 4.089, 23.264], [1.538, 9.292, 21.3], [4.369, 9.21, 14.702], [5.028, 2.795, 22.889], [4.947, 7.379, 17.719], [10.316, -0.036, 19.629], [4.972, 8.799, 19.223], [8.522, 4.043, 21.306], [6.786, 6.897, 23.315], [1.528, 4.042, 21.303], [6.769, 6.424, 17.634], [10.274, 4.089, 23.26], [3.277, 4.092, 23.261], [3.286, 2.645, 19.47], [4.236, 9.77, 17.553], [8.278, 8.906, 15.234], [5.167, 3.601, 15.457], [3.16, 2.832, 13.947], [1.215, 4.157, 15.126], [3.818, 0.948, 15.807], [7.73, 5.649, 13.442], [4.3, 6.916, 14.19], [7.564, 2.466, 16.431], [5.168, 5.122, 13.402], [3.643, 0.879, 13.552], [3.577, 4.078, 11.834], [10.116, 1.897, 15.954], [0.875, 4.757, 9.837], [8.851, 3.422, 14.23], [9.933, 1.47, 12.615], [1.52, -0.125, 17.66]]}, "notes_on_the_results": {"known_limit": "Where our DFT code holds a lanthanide's 4f shell in the core, it uses pslibrary's PAW files with an added f projector. That projector was set by agreement with VASP, so a repeat in VASP isn't wholly independent. "}, "run_times": ["melt and quench of 2 cells with the learned potential PET-MAD, 64 runs (161 atoms): 2,192 to 5,043 s each on 4 vCPUs (AMD EPYC, Intel Xeon).", "r²SCAN relaxation in our DFT code, 128 runs (161 atoms): 113 to 1,314 s each on 16 vCPUs (AMD EPYC, Intel Xeon).", "HSE06 single point in our DFT code, 4 runs (161 atoms): 537 to 1,134 s each on 16 vCPUs (AMD EPYC, Intel Xeon)."]}